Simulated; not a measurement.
{"formula": "Sr2CaOsO6", "space_group": "P2_1/c", "property": "band gap", "method": {"name": "HSE06, without phonons or spin–orbit coupling", "program": "dft", "known_error": "In our one test on a magnet of a 4d or 5d metal HSE06's gap was about 2 eV wider than the measured one, and in 44 magnetic insulators of 3d metals it missed by 0.7 eV on average."}, "notes": ["Whether the gap is direct is judged in the zone of the magnetic cell, which is twice as large as the crystal's primitive cell and folds its bands.", "Spin–orbit coupling, which is left out, may change this gap.", "The remaining notes are on the crystal's structure and ground state.", "The magnetic orders were compared without spin–orbit coupling, which is strong on Os, and can change which is lowest.", "r²SCAN can choose the wrong magnetic order, or give one to a crystal that really has none."], "caution": "Some of these results are doubtful; see the notes after them.", "values": {"band_gap_eV": 1.35, "gap_type": "direct", "least_direct_gap_eV": 1.35, "band_gap_with_spin_orbit_eV": null}, "structure": {"cell": {"a": 5.759, "b": 5.856, "c": 9.974, "beta": 125.22}, "sites": [["Sr", "4e", 0.2591, 0.0422, 0.7484], ["Ca", "2a", 0, 0, 0], ["Os", "2d", 0.5, 0, 0.5], ["O", "4e", 0.1953, 0.0224, 0.2725], ["O", "4e", 0.2735, 0.6933, 0.0417], ["O", "4e", 0.3586, 0.2353, 0.0439]], "relaxed_in": "r²SCAN", "starting_structure": "a calculated one from the Alexandria database"}, "ground_state": {"method": "r²SCAN", "program": "dft", "energy_above_hull_meV_per_atom": 0, "band_gap_eV": 0.17, "band_gap_with_spin_orbit_eV": 0.12, "magnetic_order": "antiferromagnetic"}, "notes_on_the_results": {"notes": ["HSE06 can hold up moments and open a false gap in a compound of a 4d or 5d metal that is really a metal, as many ruthenates and molybdates are.", "HSE06 with spin–orbit coupling isn't set up here for magnets. The change that the coupling makes in r²SCAN would leave a gap of 1.30 eV, but what it does to this partly filled shell there needn't hold in HSE06.", "The remaining notes are on the crystal's structure and ground state.", "Learned potentials relaxed some other structures of this formula and put them higher, and DFT didn't calculate them, so one may still be lower.", "The ground state's band edges weren't searched for again with spin–orbit coupling, so its gap with that may be too wide."]}, "run_times": {"this_property": ["HSE06 single point with band energies (40 atoms, 18 k-points, bands at 12 k-points, spin-polarised): 1.9 min on 32 vCPUs (Intel Xeon)."]}}